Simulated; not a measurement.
{"defect": "interstitial H", "place": "9.9 Å from the electrode's outer plane at interface 1, in the amorphous HfO₂", "stack": "amorphous HfO₂ between TiN(001) electrodes with 5.2 more O per nm²", "series": ["Interstitial H, in a stack of amorphous HfO₂ between TiN(001) electrodes with 5.2 more O per nm², by its depth", "Interstitials in the middle of the oxide, in a stack of amorphous HfO₂ between TiN(001) electrodes with 5.2 more O per nm², by the element", "Interstitial H in the middle of the oxide, for amorphous HfO₂ between electrodes, by the electrode"], "model": "The clean cell has 301 atoms and an area of 116 Å², with sides of 10.8 and 10.8 Å. It repeats the electrode and the oxide with no vacuum, so it's a shorted capacitor with two interfaces, whose outer planes of metal are 20.0 Å apart. The electrode is 5 atomic planes of rock-salt TiN(001). It has r²SCAN's lattice. The oxide has 6 O atoms beyond its formula for each interface. So thin a glass lies partly in layers along the electrodes. In r²SCAN this glass's bands lie about 0.3 eV higher in its middle than near its faces, which a charged defect feels, and which the given edges average out. The learned potential PET-MAD melted the oxide and cooled it over 19 ps to its bulk's density, with springs that kept the electrode whole and the layers from mixing. r²SCAN took the lowest of 3 such stacks, tried 14 local disturbances on it (none of the last round lowered it by over 0.06 eV), and relaxed its atoms and period. It is one model, and a real interface has many structures. A barrier comes from a straight line through the oxide's inner potentials, extended towards the metal, though in a glass they can bend. ", "method": "Plane-wave PAW DFT, with waves that fade out about a cutoff of 510 eV and end at 561, a shifted 2×2×1 k-mesh and 0.2 eV of Gaussian smearing, extrapolated to none. The meta-GGA r²SCAN and the screened hybrid HSE06 each relaxed all the atoms, and the meta-GGA LAK is a single point on r²SCAN's structures. Each functional's last run had a search for lower electronic states, and a free spin unless a note says otherwise. A hybrid gives the oxide the widest gap of these, and is the least suited to the metal. The learned potential PET-MAD relaxed 27 starts at this site. r²SCAN relaxed 3 of the resulting forms, and then the lowest with its ions moved as for a higher and a lower charge. HSE06 began from r²SCAN's lowest, from any near rival of another charge, and with those moves if a level lay near the Fermi level. Before r²SCAN's lowest form was chosen, another learned potential relaxed 64 distortions of the best so far, and r²SCAN relaxed 3 of the new forms that it gave. The lattice is the clean stack's. Every formation energy includes r²SCAN's step to a 4×4×1 mesh, which is +0.07 eV. The oxide's band edges are its bulk's in the same functional, lined up by the potential at its inner atoms. A glass's lie in the tails of its bands. The cell is neutral, so any charge on the defect comes from the electrodes, whose Fermi level sets it. Every value is for this cell's 8.6 × 10¹³ defects per cm², with no correction to a lone defect. Inside the oxide that density favours smaller charges, lowers a positive defect's levels and raises a negative one's. No value has vibrations or temperature.", "known_errors": "Against 10 measured barriers for electrons, in stacks with stoichiometric interfaces, HSE06 was 1.34 eV off on average (42% of their size), mostly too low. That failed our check, as it did no better between like cases than predicting no change. Against 8 measured barriers for electrons, in stacks with oxidised interfaces, HSE06 was 0.80 eV off on average (25% of their size), mostly too low. That failed our check, as it did no better between like cases than predicting no change. A defect's shift of the barrier had the measured sign in 9 of 9 cases in HSE06, as a median over sites, though 7 of those medians were under 0.1 eV. No formation energy or size of a shift was checked. Where this model's barriers differ from a real gate's, a defect inside the oxide can take another charge there, and its energy differs by about its charge times that. In r²SCAN, doubling the cell's area (at one k-point) lowered the formation energies of charged defects inside the oxide by 0.07 to 0.21 eV in HfO₂ (four cases, averaging 3.5% of their mean size) and by 0.4 to 0.5 eV in SiO₂ (three, 23%). It moved two in amorphous Al₂O₃ by −0.1 and +0.7 eV, the second of which had rebuilt the small cell's glass, and two at an interface by up to 0.06 eV. A harder search, from other random starts, agreed within 0.02 eV in 22 of 23 sampled cases, and lowered one O vacancy in a glass by 1.4 eV (23%). Both used only PET-MAD. Further starts from another learned potential lowered 5 of 50 cases by over 0.1 eV, by a median of 0.4 eV (19%) and up to 4.8, and the method says whether this case had those. No search annealed, so a lower form can still be missed, above all in a glass.", "notes": ["In HSE06 the bonding also changed over 5 Å from the defect (Ti21–O297), which is particular to this model, and the bands' shifts include that dipole.", "Only places within 3 to 4 Å of one void were tried, and in a glass a search from 1 Å away has ended half an eV apart."], "conventions": "A formation energy exchanges atoms with H₂ molecules. Edges and peaks count from the Fermi level, and the near atoms' places from the defect, with z rising through the oxide from interface 1 to 2. The barrier runs from the Fermi level to the oxide's conduction edge, and HSE06's is for its own relaxed stack. The bands' shift fades towards a far electrode because the two are shorted. A peak is one in the density of Kohn–Sham states on the oxide's atoms near the defect, between −5 and +2.8 eV, and isn't a charge transition level. An orbital of both spins that lay wholly on those atoms would count as two states. The defect's charge state counts from the clean site, and is inferred from the count of electrons, the spin and the electrode's gain of Bader electrons, where those agree. Other charge states are given if they were found within 0.7 eV in r²SCAN, or 0.35 in HSE06. The electrode's gain is a tenth to four fifths of the charge, since the oxide's polarisation offsets part of it, and its outer layer can take part.", "formation_energy_eV": {"HSE06": -0.58, "LAK": -0.42, "r²SCAN": -0.5}, "inferred_charge_state": {"HSE06": "+1", "LAK": "+1", "r²SCAN": "+1"}, "agreement_of_the_functionals": {"formation_energy": "the same sign in all, with a spread of 0.16 eV, or 32% of its mean size"}, "relaxed_structure": {"HSE06": {"bonds_angstrom": {"H302": {"O227": 0.97}}, "new_bonds_between_host_atoms_angstrom": {"Hf218–O261": 2.37}, "broken_bonds_angstrom": {"Ti21–O297": 2.75}, "largest_move_of_a_host_atom_angstrom": {"within 5 Å": 0.33, "beyond": 0.27}, "near_atoms_angstrom": {"H302": [0.0, 0.0, 0.0], "O227": [-0.56, -0.79, -0.09], "O143": [0.45, 0.97, 1.55], "O151": [2.14, -0.99, 0.58], "Hf218": [-1.17, -0.18, 2.35], "O231": [-2.44, 0.84, 0.99], "Hf204": [0.32, -2.71, 0.46], "O138": [0.37, 2.7, -0.7], "Hf208": [-2.05, -1.11, -1.59], "O202": [0.33, -1.74, 2.26], "Hf139": [2.03, -0.06, 2.4], "O169": [1.18, -2.67, -1.39], "O214": [-0.64, -0.95, -3.06], "Hf284": [0.53, 3.0, 1.46], "O251": [-1.55, -2.97, -0.74], "Hf245": [3.36, -0.32, -0.93], "O174": [-2.54, -1.6, 1.82]}}, "r²SCAN": {"bonds_angstrom": {"H302": {"O227": 0.97}}, "new_bonds_between_host_atoms_angstrom": {"Hf218–O261": 2.45}, "largest_move_of_a_host_atom_angstrom": {"within 5 Å": 0.31, "beyond": 0.1}}}, "other_minima_without_the_electronic_search": {"r²SCAN": [{"eV_higher": 0.35, "bonded_to": "one O"}, {"eV_higher": 0.41, "bonded_to": "one O"}, {"eV_higher": 2.16, "bonded_to": "two Hf"}]}, "electrons": {"HSE06": {"oxide_edges_nearest_the_defect_in_the_clean_stack_eV": {"valence": -2.76, "conduction": 2.8}, "those_edges_as_the_layer_of_defects_shifts_them_eV": {"valence": -2.98, "conduction": 2.57}, "peaks_that_it_adds_in_that_gap": "none found", "bader_electrons_gained_by_the_electrode": 0.41, "bader_charges": {"H302": 0.64, "O227": -1.35}, "their_changes_from_the_clean_stack": {"O227": 0.0}, "spin_on_the_near_atoms_muB": 0.0, "shift_of_the_oxide's_bands_eV_by_distance_from_that_interface": {"4 Å": -0.1, "7 Å": -0.18, "10 Å": -0.22, "13 Å": -0.23, "16 Å": -0.16}}, "LAK": {"oxide_edges_nearest_the_defect_in_the_clean_stack_eV": {"valence": -2.03, "conduction": 2.55}, "those_edges_as_the_layer_of_defects_shifts_them_eV": {"valence": -2.3, "conduction": 2.29}, "peaks_that_it_adds_in_that_gap": "none found", "bader_electrons_gained_by_the_electrode": 0.36, "bader_charges": {"H302": 0.63, "O227": -1.34}, "their_changes_from_the_clean_stack": {"O227": 0.0}, "spin_on_the_near_atoms_muB": 0.0, "shift_of_the_oxide's_bands_eV_by_distance_from_that_interface": {"4 Å": -0.12, "7 Å": -0.21, "10 Å": -0.26, "13 Å": -0.26, "16 Å": -0.17}}, "r²SCAN": {"oxide_edges_nearest_the_defect_in_the_clean_stack_eV": {"valence": -1.95, "conduction": 2.49}, "those_edges_as_the_layer_of_defects_shifts_them_eV": {"valence": -2.21, "conduction": 2.24}, "peaks_that_it_adds_in_that_gap": "none found", "bader_electrons_gained_by_the_electrode": 0.34, "bader_charges": {"H302": 0.63, "O227": -1.33}, "their_changes_from_the_clean_stack": {"O227": -0.01}, "spin_on_the_near_atoms_muB": 0.0, "shift_of_the_oxide's_bands_eV_by_distance_from_that_interface": {"4 Å": -0.12, "7 Å": -0.2, "10 Å": -0.25, "13 Å": -0.25, "16 Å": -0.16}}}, "run_times": ["search of the defect's forms with the learned potential PET-MAD (302 atoms): 271 s on 16 vCPUs (AMD EPYC).", "relaxation with r²SCAN (301 atoms): 154 s on 16 vCPUs (AMD EPYC).", "single point with r²SCAN, 4 runs (301 to 302 atoms): 286 to 1,284 s each on 32 vCPUs (AMD EPYC, Intel Xeon).", "relaxation with r²SCAN, 8 runs (302 atoms): 424 to 774 s each on 32 vCPUs (AMD EPYC).", "relaxations with a learned potential, and not DFT (302 atoms): 14 s on one shared H100.", "single point with HSE06, 2 runs (301 atoms): 248 to 254 s each on one H200.", "relaxation with HSE06, 3 runs (301 to 302 atoms): 39 to 94 s each on one H200.", "single point with HSE06 (302 atoms): 265 s on one H100.", "single point with LAK, 2 runs (301 to 302 atoms): 704 to 979 s each on 32 vCPUs (AMD EPYC)."]}